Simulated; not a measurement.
{"formula": "C5H5NO3SZn", "space_group": "P2_1/c", "property": "effective masses", "method": {"name": "r²SCAN+rVV10 without spin–orbit coupling or phonons, as the bare bands' conductivity masses, averaged over each edge's carriers at 300 K", "program": "The DFT code and BoltzTraP2 26.3.1"}, "notes": ["A carrier's mass is the harmonic mean over directions.", "The distance to the next band is the least at one k-point, among the states within 0.1 eV of the edge.", "Values are capped at 50 mₑ. A heavier mass is only rough, and the interpolation's noise can make it far too light.", "Coordinates of k are in the reciprocal axes of the conventional cell.", "The remaining notes are on the crystal's structure and ground state.", "The gap in r²SCAN+rVV10 is typically 20 to 30% too narrow, by our tests."], "caution": "Some of these results are doubtful; see the notes after them.", "values": {"electron_mass_mₑ": 3.3, "electron_masses_by_direction_mₑ": {"along a": 1.3, "along b": 9.7, "normal to the ab plane": 23}, "electron_density_of_states_mass_mₑ": 5.4, "effective_density_of_conduction_states_at_300_K_per_cm3": 3.1e+20, "conduction_bottom_at": "zone-boundary point k = (0.5, 0, 0)", "distance_to_the_next_conduction_band_eV": 0.0, "hole_mass_mₑ": 4.6, "hole_masses_by_direction_mₑ": {"along a": 2.6, "along b": 3.6, "normal to the ab plane": "over 50"}, "hole_density_of_states_mass_mₑ": 6.6, "effective_density_of_valence_states_at_300_K_per_cm3": 4.2e+20, "valence_top_at": "Γ", "distance_to_the_next_valence_band_eV": 0.0}, "structure": {"cell": {"a": 5.027, "b": 7.706, "c": 17.409, "beta": 96.29}, "sites": [["N", "4e", 0.2258, 0.0898, 0.3026], ["H", "4e", 0.1167, 0.0566, 0.7192], ["H", "4e", 0.1197, 0.0459, 0.863], ["H", "4e", 0.2496, 0.1158, 0.0821], ["H", "4e", 0.4008, 0.7566, 0.3279], ["H", "4e", 0.4284, 0.7351, 0.185], ["Zn", "4e", 0.2095, 0.0791, 0.4191], ["C", "4e", 0.0388, 0.4834, 0.6744], ["C", "4e", 0.038, 0.4889, 0.7539], ["C", "4e", 0.2426, 0.1069, 0.144], ["C", "4e", 0.4234, 0.1756, 0.2732], ["C", "4e", 0.4382, 0.1866, 0.1945], ["O", "4e", 0.1698, 0.6222, 0.07], ["O", "4e", 0.2529, 0.6673, 0.9367], ["O", "4e", 0.43, 0.2729, 0.4572], ["S", "4e", 0.2697, 0.7593, 0.015]], "relaxed_in": "r²SCAN+rVV10", "starting_structure": "a measured one from the Crystallography Open Database"}, "ground_state": {"method": "r²SCAN+rVV10", "program": "dft", "energy_above_hull_meV_per_atom": 263, "magnetic_order": "none"}, "notes_on_the_results": {"notes": ["Holes, whose edge lies at Γ: 2.64 mₑ along a, 3.64 along b and over 6700 normal to the ab plane, with a harmonic mean of 4.59. Their density-of-states mass, with all bands and valleys, is 6.56 mₑ. Two bands meet at the edge, to within 5 meV.", "The remaining notes are on the crystal's structure and ground state.", "Its volume ends 9% smaller and its cell's b ends 12% shorter than in the measured structure from which it began. The calculation leaves out thermal and zero-point expansion."], "on_the_method": {"known_error": "We have no test on bands as narrow as its electrons' and holes', whose masses depend strongly on the functional, and whose real carriers often hop as small polarons."}}, "run_times": {"this_property": ["r²SCAN+rVV10 single point with band energies, 7 runs (64 atoms, 16 k-points): from 9 s (bands at 1 k-point) to 73 s (bands at 320 k-points) on 16 vCPUs (AMD EPYC), summing to 4.6 min.", "BoltzTraP2, band interpolation and Boltzmann transport (64 atoms, 6 bands, 474 irreducible k-points): 10 s on 4 vCPUs (AMD EPYC).", "Together these used 74 vCPU-minutes."]}}